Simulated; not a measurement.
{"formula": "KSb", "space_group": "P2_1/c", "property": "relaxed structure and ground state", "method": {"name": "LDA", "program": "dft", "in_general": "The crystal is relaxed with density functional theory in a plane-wave PAW code, using LDA, the local density approximation, with spin. DFT starts from a learned potential's guess (PET-MAD or PET-OMat) where that lies near the starting structure, and from the starting structure too where the guess goes far. A few collinear magnetic orders are tried wherever a moment survives, and the relaxation keeps the starting symmetry unless such an order lowers it. All this is at 0 K, for perfectly ordered crystals, without zero-point energy, spin–orbit coupling, a Hubbard U or long-range dispersion forces.", "caveats": ["Its PAW files were made for PBE, and in tests two programs' LDA formation energies typically differed by 0.01 eV per atom, and by 0.02 in oxides."]}, "structure": {"cell": {"a": 6.986, "b": 6.807, "c": 13.043, "beta": 115.11}, "sites": [["K", "4e", 0.2218, 0.0989, 0.3306], ["K", "4e", 0.2399, 0.6673, 0.5334], ["Sb", "4e", 0.3132, 0.1669, 0.6192], ["Sb", "4e", 0.3189, 0.5997, 0.2882]], "relaxed_in": "LDA", "starting_structure": "a measured one from the Crystallography Open Database", "before_relaxation": {"space_group": "P2_1/c", "cell": {"a": 7.156, "b": 6.917, "c": 13.355, "beta": 115.17}, "sites": [["K", "4e", 0.2189, 0.101, 0.3318], ["K", "4e", 0.2395, 0.6668, 0.5317], ["Sb", "4e", 0.3191, 0.1662, 0.6231], ["Sb", "4e", 0.3222, 0.6009, 0.2865]]}}, "values": {"volume_Å3_per_atom": 35.11, "density_g_per_cm3": 3.8, "formation_energy_eV_per_atom": -0.464, "band_gap_eV": 0.71, "least_direct_gap_eV": 0.74, "magnetic_order": "none"}, "measured": ["Measured at an unlisted temperature: a = 7.156 Å, b = 6.917 Å, c = 13.355 Å and β = 115.17° (Zeitschrift für Kristallographie 155, 307, 1981; COD 8103558). The relaxed volume is 6.1% smaller. In the measured cell, the relaxed fractional coordinates put every atom within 0.06 Å of its measured place."], "notes_on_the_results": {"notes": ["Relaxed KSb: space group P2_1/c, 16 atoms in the primitive cell, 35.11 Å³ per atom, 3.80 g/cm³", "Neighbours: K1 has 6 Sb at 3.42 to 3.57 Å and 2 K at 3.76 and 3.92 Å [1 more Sb at 4.11 Å]. K2 has 6 Sb at 3.48 to 3.69 Å and 3 K (1 at 3.76, 1 at 3.83 and 1 at 3.92 Å) [1 more Sb at 4.27 Å]. Sb1 has 2 Sb at 2.82 and 2.84 Å (108° apart) and 6 K at 3.47 to 3.69 Å [1 more K at 4.27 Å]. Sb2 has 2 Sb at 2.82 and 2.84 Å (114° apart) and 6 K at 3.42 to 3.56 Å [1 more K at 4.11 Å].", "Formation energy: −0.464 eV per atom, from bcc K (space group Im-3m) and rhombohedral Sb (space group R-3m).", "Magnetism: no moments survive from a start with parallel spins.", "Band gap (LDA): 0.71 eV, indirect, from a point near k = (0.15, 0.02, 0.3) to a point near k = (0.25, 0, −0.05). At their nearest, the two edges' k-points lie 0.17 Å⁻¹ apart. The least direct gap is 0.74 eV, at a point near k = (0.23, 0, −0.01). Here k is in the reciprocal axes of the conventional cell."]}, "run_times": {"this_calculation": ["LDA single point (16 atoms, 18 k-points, spin-polarised): 30 s on 4 vCPUs (Intel Xeon).", "LDA relaxation, 2 runs (16 atoms): 7 s (72 k-points, 2 steps) and 9 s (36 k-points, 8 steps) on 16 vCPUs (AMD EPYC).", "LDA single point with band energies, 2 runs (16 atoms, 48 k-points): 8 s (bands at 38 k-points) and 12 s (bands at 93 k-points) on 16 vCPUs (AMD EPYC).", "LDA single point with band energies (16 atoms, 48 k-points, bands at 17 k-points): 35 s on 4 vCPUs (Intel Xeon).", "Together these used 14 vCPU-minutes."]}}